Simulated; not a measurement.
{"property": "core-level binding energies and their shifts (XPS)", "surface": "bare Rh(111)", "species": "WCl5 (tungsten pentachloride), adsorbed whole. Its W is bonded to 3 Rh of the surface; 2 of its Cl are each bonded to 1 Rh of the surface; 2 of its Cl are each bonded to 2 Rh of the surface.", "structure_from": "r²SCAN+rVV10 in our DFT code relaxed it, after a search with a learned potential. It's the lowest structure found in which the adsorbate stays whole, but the search also met a lower product of a reaction. In that functional it lies at -4.59 eV from the clean slab and the free adsorbate.", "series": ["Core levels after adsorption of compounds of W on bare Rh(111), changing the ligands", "Core levels after adsorption of the compounds MCl5 on bare Rh(111), changing the central atom M", "Core levels after adsorption of WCl5 on the close-packed faces of bare metals, changing the metal"], "slab": "The slab was cut from the bulk crystal, with 4 atomic layers. The lowest 2 are held at the bulk's places. Here its cell has 64 Rh, W and 5 Cl in all, on 0.99 nm², which makes 1.01 of the added species per nm².", "definition": "A binding energy is the energy that takes one electron out of that atom's core shell, with the other electrons relaxed and the nuclei held, as in the main line of an X-ray photoelectron spectrum (XPS). It counts from the Fermi level. For a shift from a gas, the clean face's work function is added. A shift is this line less the other, so that a positive one is a higher binding energy. Its initial-state part is the change in the depth of the shell's Kohn–Sham level without a hole, and its final-state part is the rest, which is negative where the hole is better screened. Satellites, multiplets and vibrations are left out.", "method": "Plane-wave PAW DFT in VASP 6.6.1, in r²SCAN, RPBE and PBEsol, all on that one structure, with a cutoff of 450 eV, real-space projectors, Gaussian smearing of 0.15 eV, a Γ-centred 3×3 mesh, and the Coulomb kernel cut off across the vacuum. The PAW files are Rh, W_sv_GW and Cl_GW. Each energy is the difference of two self-consistent total energies, with and without the hole (ΔSCF). The hole is spherical and has no spin, and the rest of the core is frozen. The runs are spin-polarised, with a free moment. The electron goes to the Fermi level. Our own classical correction, for a charge and its mirror image with the calculated dipole, takes out the repulsion of the hole's periodic images. Charges are Bader's, from critic2, and count the hole's own. They're only a rough guide to a shift, since a hole makes its atom's basin swell, and the border between two atoms of one element moves easily. So a species' gain of Bader electrons overstates what the hole draws from the slab, most of all where its atom is bonded to the surface. A bond here is a distance within about 0.4 Å of the sum of two covalent radii.", "scale": "The calculation gives only differences, so each functional is made to match one measured line of each element, which no shift depends on: W 4f7/2 at 31.4 eV from the Fermi level in tungsten (as given by the X-Ray Data Booklet); Cl 2p3/2 at 207.39 eV in HCl gas (as given by Beach, 1985); Rh 3d5/2 at 307.2 eV from the Fermi level in rhodium (as given by the X-Ray Data Booklet).", "known_errors": "Our lab check was on faces of metals, clean and with atoms or small molecules. r²SCAN missed 19 measured shifts of the substrate's own top atoms by 0.07 eV on average, or 20% of their mean size (RPBE by 0.06 eV and PBEsol by 0.06 eV), and by 0.1 at most, and had the right sign in 15 of the 15 of 0.2 eV or more. It missed 34 binding energies by 0.20 eV on average, or 0.05% (RPBE by 0.26 eV and PBEsol by 0.27 eV), and by 0.7 at most. In a change of those from one species or surface to another it missed by 0.29 eV, or 23% of the changes' mean size. That met our own marks. It had no case like this one, with such a species on this sort of substrate, so these values' errors may be larger. A transition metal's own line in a compound is less sure: r²SCAN missed 6 measured shifts of Ti, Cr, Fe and Co between gases by 0.45 eV on average, or 18% (HSE06 by 0.30 eV). The scale of W is set in a metallic crystal, and carries over to other materials less well. On such scales r²SCAN's binding energies of gases were off from measurements by -0.1 to +0.1 eV for Sn, -1.2 to -0.3 eV for Ti, -1.1 to -0.3 eV for Cr, +0.3 to +0.4 eV for Fe and +0.2 to +0.9 eV for Co (at most 0.3%), and no other element was tested. A distance between such a line and another element's has that error too, and shifts between like compounds should be surer. On the molecules by which we chose the PAW files, r²SCAN's shifts differed on average from those of all-electron PySCF, whose whole core relaxes, by 0.07 eV for W (1%; 4 molecules; 0.03 eV in the final-state part alone) and 0.09 eV for Cl (3%; 7 molecules; 0.03 eV in the final-state part alone). No all-electron calculation has tested the frozen core of Rh. In tests on Al, Cu or Ru, a line moved by 0.02 eV on average and 0.07 at most with the holes twice as far apart, at the same coverage (6 holes, in PBEsol); by 0.01 eV on average and 0.02 at most with a finer k-mesh (6 holes, in PBEsol); by 0.04 eV on average and 0.14 at most with a cutoff of 600 eV and exact projectors (6 holes, in r²SCAN). At the top of a tall species the holes' distance moved one by 0.11 eV. No thicker slab of a metal was tested. No shift of a surface species from a free molecule was checked against measurements, and such a one also has the error of the face's vacuum level. The lines are for this coverage, and include the field of the species in the other cells. In three PBEsol tests outside metals, a quarter of the coverage moved a line by 0.14 to 0.37 eV, or 14 to 27% of the species' change to the vacuum level. A line also depends on its structure: bonds 0.02 Å shorter moved one molecule's Hf 4f by 0.22 eV.", "doubts_on_the_structure": ["Its energy counts from a magnetic state of the clean slab, 0.2 eV below the one whose lines are given here."], "substrate": {"about": "Its own lines are of a hole in a supercell of 64 atoms of the bulk crystal, at the slab's calculated lattice. The scales' crystals have lattices of their own, so even a pure metal's line can differ a little from the one that sets its scale.", "binding_energy_eV": {"Rh 3d5/2": {"r²SCAN": 307.22, "RPBE": 307.22, "PBEsol": 307.22}}, "clean_face's_work_function_eV": {"r²SCAN": 5.14, "RPBE": 4.97, "PBEsol": 5.29}, "work_function_with_the_species_in_r²SCAN_eV": 5.53}, "lines": [{"line": "W 4f7/2", "atom": "W1", "which_is": "W in WCl5, bonded to 5 Cl, and to 3 Rh of the surface", "atoms_like_it_with_itself": 1, "bond_lengths_ang": {"Cl": [2.33, 2.39, 2.39, 2.55, 2.55], "surface Rh": [2.44, 2.78, 2.78]}, "height_over_the_clean_face's_outermost_heavy_atom_ang": 2.2, "binding_energy_eV": {"r²SCAN": null, "RPBE": null, "PBEsol": null}}, {"line": "Cl 2p3/2", "atom": "Cl2", "which_is": "Cl in WCl5, bonded to W, and to 2 Rh of the surface", "atoms_like_it_with_itself": 2, "bond_lengths_ang": {"W": [2.55], "surface Rh": [2.43, 2.61]}, "height_over_the_clean_face's_outermost_heavy_atom_ang": 2.1, "binding_energy_eV": {"r²SCAN": null, "RPBE": null, "PBEsol": null}}, {"line": "Cl 2p3/2", "atom": "Cl3", "which_is": "Cl in WCl5, bonded to W, and to Rh of the surface", "atoms_like_it_with_itself": 2, "bond_lengths_ang": {"W": [2.39], "surface Rh": [2.37]}, "height_over_the_clean_face's_outermost_heavy_atom_ang": 2.5, "binding_energy_eV": {"r²SCAN": null, "RPBE": null, "PBEsol": null}}, {"line": "Cl 2p3/2", "atom": "Cl4", "which_is": "Cl in WCl5, bonded to W", "atoms_like_it_with_itself": 1, "bond_lengths_ang": {"W": [2.33]}, "height_over_the_clean_face's_outermost_heavy_atom_ang": 4.5, "binding_energy_eV": {"r²SCAN": null, "RPBE": null, "PBEsol": null}}, {"line": "Rh 3d5/2", "atom": "Rh5", "which_is": "surface Rh bonded to 9 Rh, and to Cl and W of the species", "atoms_like_it_with_itself": 2, "bond_lengths_ang": {"Rh": "2.67 to 2.80", "species Cl": [2.37], "species W": [2.78]}, "height_over_the_clean_face's_outermost_heavy_atom_ang": 0.2, "binding_energy_eV": {"r²SCAN": null, "RPBE": null, "PBEsol": null}}, {"line": "Rh 3d5/2", "atom": "Rh6", "which_is": "surface Rh bonded to 9 Rh, and to W of the species", "atoms_like_it_with_itself": 1, "bond_lengths_ang": {"Rh": "2.60 to 2.74", "species W": [2.44]}, "height_over_the_clean_face's_outermost_heavy_atom_ang": -0.1, "binding_energy_eV": {"r²SCAN": null, "RPBE": null, "PBEsol": null}}, {"line": "Rh 3d5/2", "atom": "Rh7", "which_is": "surface Rh bonded to 9 Rh, and to Cl of the species", "atoms_like_it_with_itself": 4, "bond_lengths_ang": {"Rh": "2.64 to 2.72", "species Cl": [2.6]}, "height_over_the_clean_face's_outermost_heavy_atom_ang": 0.0, "binding_energy_eV": {"r²SCAN": null, "RPBE": null, "PBEsol": null}, "in_r²SCAN": {"range_of_the_like_atoms'_initial-state_shifts_from_this_one_eV": [0.0, 0.06]}}], "clean_face's_top_atoms'_binding_energies_in_r²SCAN_eV": ["Rh bonded to 9 Rh, 0.0 Å deep: 306.79", "Rh bonded to 12 Rh, 2.2 Å deep: 307.41"], "structure": {"about": "In Å, with z along the outward normal. The atoms with lines are numbered, and the rest of the species and the slab's nearest atoms follow.", "cell_ang": [[10.714, 0.0, 0.0], [-5.357, 9.279, 0.0], [0.0, 0.0, 21.0]], "atoms": ["W1 0.00 0.00 0.00", "Cl2 -0.64 2.46 -0.04", "Cl3 0.56 -2.30 0.34", "Cl4 -0.40 0.23 2.29", "Rh5 1.87 0.48 -1.99", "Rh6 -0.83 0.48 -2.24", "Rh7 -3.51 0.47 -2.13", "Cl 2.27 0.65 0.34", "Cl -2.46 -0.67 -0.04", "Rh 0.52 -1.86 -1.99", "Rh 0.53 2.86 -2.13", "Rh -2.21 -1.89 -2.13", "Rh -0.81 -1.08 -4.32", "Rh 0.53 1.24 -4.32", "Rh -2.16 2.81 -2.13", "Rh -2.17 1.26 -4.36", "Rh -4.82 1.23 -4.29", "Rh -6.18 0.48 -2.17", "Rh -3.50 -1.07 -4.32", "Rh 3.21 2.80 -2.17", "Rh -4.84 2.79 -2.16", "Rh -4.87 -1.85 -2.18", "Rh 3.21 -1.85 -2.17", "Rh 1.84 -1.06 -4.27", "Rh 3.19 1.25 -4.32", "Rh -3.50 5.11 -2.17", "Rh 4.54 5.10 -2.17", "Rh 4.53 -4.13 -2.18"]}, "run_times": ["the ground state of a slab in VASP, in PBEsol and then RPBE and then r²SCAN (70 atoms): 7,930 s on 16 vCPUs (AMD EPYC).", "a core hole of a slab in VASP, in PBEsol and then RPBE and then r²SCAN, 7 runs (70 atoms): 5,498 to 8,634 s each on 16 vCPUs (AMD EPYC, Intel Xeon)."]}